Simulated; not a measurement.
{"formula": "Mn3SnCl8", "space_group": "R-3m", "property": "a calculation that gave no result", "of": {"calculation": "magnetocrystalline anisotropy", "settings": {"functional": "r2SCAN", "self-consistent": false}}, "method": {"name": "magnetocrystalline anisotropy, for the crystal as relaxed in r²SCAN+U+rVV10 (U = 1.7 eV on Mn)", "program": "dft"}, "notes": ["The remaining notes are on the crystal's structure and ground state.", "In our tests on five chlorides and bromides, the gap in r²SCAN with a U was up to 1.5 eV too narrow.", "r²SCAN+U+rVV10 can choose the wrong magnetic order, or give one to a crystal that really has none."], "caution": "The crystal's structure or ground state is in some doubt; see the notes after the results.", "structure": {"cell": {"a": 7.689, "c": 17.307}, "sites": [["Mn", "9d", 0.5, 0, 0.5], ["Sn", "3b", 0, 0, 0.5], ["Cl", "6c", 0, 0, 0.2467], ["Cl", "18h", 0.1521, 0.8479, 0.0856]], "relaxed_in": "r²SCAN+U+rVV10 (U = 1.7 eV on Mn)", "starting_structure": "a calculated one from the Alexandria database"}, "ground_state": {"method": "r²SCAN+U+rVV10", "program": "dft", "energy_above_hull_meV_per_atom": 47, "magnetic_order": "antiferromagnetic", "kind_of_order_is_decided_in_this_method": false}, "notes_on_the_results": {"notes": ["The anisotropy is not settled, since the spins' response to spin–orbit coupling comes out unstable. An unstable response may be the method's fault, or the calculated collinear order may be no minimum.", "The remaining notes are on the crystal's structure and ground state.", "The crystal's relaxation began in space group C2/m with 12 atoms in the primitive cell, and ended within 0.03 Å of the higher symmetry of space group R-3m.", "The magnetic order is undecided, since the lowest states are too close to rank with confidence.", "The gap depends on the order: in r²SCAN+U+rVV10 and on the same k-points, another state, with a net moment of 15.0 μB per formula unit, has a gap that is 0.10 eV narrower."]}, "run_times": {"this_calculation": ["r²SCAN single point with force-theorem magnetic anisotropy, stopped by an error, 3 runs (24 atoms, 18 k-points, spin-polarised): 53 s to 1.9 min each on 16 vCPUs, summing to 3.8 min."]}}